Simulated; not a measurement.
{"formula": "Rb3SnBiSb2", "space_group": "Cm", "property": "electric field gradients and quadrupole couplings", "method": {"name": "r²SCAN+rVV10", "program": "dft", "known_error": "These runs use's own PAW data, which differ from the ground state's."}, "notes": ["Spin–orbit coupling is left out, which can move the gradients at and beside Sn, Bi and Sb. In our tests it moved some heavy elements' by next to nothing, and Bi's in Bi₂Se₃ by over half."], "caution": "The crystal's structure or ground state is in some doubt; see the notes after the results.", "structure": {"cell": {"a": 18.241, "b": 4.398, "c": 7.243, "beta": 96.77}, "sites": [["Rb", "2a", 0, 0, 0], ["Rb", "2a", 0.2922, 0, 0.7532], ["Rb", "2a", 0.5873, 0, 0.4923], ["Sn", "2a", 0.3784, 0, 0.2373], ["Bi", "2a", 0.9163, 0, 0.5025], ["Sb", "2a", 0.219, 0, 0.2491], ["Sb", "2a", 0.6662, 0, 0.0089]], "relaxed_in": "r²SCAN+rVV10", "starting_structure": "a calculated one, made by putting other elements into a structure from the Materials Project or the Crystallography Open Database and relaxing it with the learned potential PET-OMat"}, "values": {"sites": {"Rb1": {"Vzz_1e21_V_per_m2": -1.64, "asymmetry": 0.49, "isotope": "87Rb", "quadrupole_coupling_size_MHz": 5.28, "highest_NQR_line_MHz": 2.74}, "Rb2": {"Vzz_1e21_V_per_m2": -3.18, "asymmetry": 0.68, "isotope": "87Rb", "quadrupole_coupling_size_MHz": 10.3, "highest_NQR_line_MHz": 5.52}, "Rb3": {"Vzz_1e21_V_per_m2": -2.49, "asymmetry": 0.23, "isotope": "87Rb", "quadrupole_coupling_size_MHz": 8.03, "highest_NQR_line_MHz": 4.05}, "Sn": {"Vzz_1e21_V_per_m2": -15.5, "asymmetry": 0.34}, "Bi": {"Vzz_1e21_V_per_m2": -55.4, "asymmetry": 0.34, "Vzz_axis": "at 85° to its shortest bond (to Sn)", "isotope": "209Bi", "quadrupole_coupling_size_MHz": 566, "highest_NQR_line_MHz": 93.4}, "Sb1": {"Vzz_1e21_V_per_m2": -33.3, "asymmetry": 0.44, "isotope": "121Sb", "quadrupole_coupling_size_MHz": 438, "highest_NQR_line_MHz": 127}, "Sb2": {"Vzz_1e21_V_per_m2": -51.0, "asymmetry": 0.39, "isotope": "121Sb", "quadrupole_coupling_size_MHz": 670, "highest_NQR_line_MHz": 195}}}, "ground_state": {"method": "r²SCAN+rVV10", "program": "dft", "energy_above_hull_meV_per_atom": 28, "magnetic_order": "none"}, "notes_on_the_results": {"notes": ["The gradients are for atoms at rest. Vzz is the tensor's principal value of largest size. A coupling is the size of eQVzz/h, for the isotope's tabulated quadrupole moment Q (Stone, IAEA, INDC(NDS)-0833, 2021, and for Bi arXiv:2503.19488). A site's number counts its element's sites in the structure's order.", "By Löwdin's projections in the DFT code, Bi's p orbital along the axis of Vzz holds 1.61 electrons, and the two across it 1.16 each on average. These counts move charge from anions to cations, so they compare only between sites with like neighbours, and to about 0.03 electron. In our tests such counts followed large changes of a gradient, but not always those of about 10%.", "At Rb1, Rb2, Rb3, Sn, Sb1 and Sb2, a coarser mesh of k-points may change the gradient by up to a quarter, or by 0.04 × 10²¹ V/m² where it is small.", "The remaining notes are on the crystal's structure and ground state.", "The ground state's bands, in r²SCAN+rVV10, touch or overlap only slightly, and that functional can close a real gap."]}, "run_times": {"this_property": ["r²SCAN+rVV10 single point with electric field gradients (7 atoms, 1,500 k-points): 38 s on 16 vCPUs (Intel Xeon).", "r²SCAN+rVV10 single point with electric field gradients on a coarser k-mesh as a check (7 atoms, 756 k-points): 2.8 min on 4 vCPUs (Intel Xeon).", "r²SCAN+rVV10 single point (7 atoms, 360 k-points): 28 s on 16 vCPUs (Intel Xeon).", "Together these used 29 vCPU-minutes."]}}